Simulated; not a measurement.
{"formula": "Ni2HfSi", "space_group": "P6_3/mmc", "property": "Bader charges", "method": {"name": "r²SCAN, with Bader's analysis of the density", "program": "our DFT code", "known_error": "In our tests on over 100 crystals, our DFT code's and VASP's mean charges of an element differed by 0.01 e in the median, and by about 0.3 e at most, in perchlorates, where our DFT code's match a calculation with all the electrons."}, "notes": ["A Bader charge is not an oxidation state: in a salt it's usually smaller, and in an alloy it also counts how the atoms share the space.", "Our own script averages the atoms' charges, and gives any maximum of the density on a bond between two like atoms of a non-metal or metalloid to those atoms.", "Electrons between the atoms, as in an electride, count as an atom's unless the density has a maximum there.", "The values leave out spin–orbit coupling."], "caution": "The crystal's structure or ground state is in some doubt; see the notes after the results.", "values": {"mean_charges_e": {"Ni": -0.85, "Hf": 1.75, "Si": -0.05}, "mean_basin_volumes_Å3": {"Ni": 13.5, "Hf": 12.7, "Si": 14.1}}, "structure": {"cell": {"a": 3.933, "c": 8.043}, "sites": [["Ni", "4f", "1/3", "2/3", 0.5814], ["Hf", "2c", "1/3", "2/3", 0.25], ["Si", "2a", 0, 0, 0]], "relaxed_in": "r²SCAN", "starting_structure": "a calculated one from the Alexandria database"}, "ground_state": {"method": "r²SCAN", "program": "our DFT code", "energy_above_hull_meV_per_atom": 44, "magnetic_order": "ferromagnetic", "kind_of_order_is_decided_in_this_method": false}, "notes_on_the_results": {"notes": ["The remaining notes are on the crystal's structure and ground state.", "The magnetic order is undecided, since the lowest states are too close to rank with confidence. DFT often gives a metal weak moments that the real one lacks, so this one's may not be real."]}, "run_times": {"this_property": ["Our DFT code, r²SCAN single point with Bader charges (8 atoms, 1,014 k-points, spin-polarised): 2.1 min on 4 vCPUs (AMD EPYC)."]}}